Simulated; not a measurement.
{"formula": "SrCa5Mg6", "space_group": "Cmmm", "property": "electric field gradients and quadrupole couplings", "method": {"name": "r²SCAN", "program": "dft", "known_error": "In our tests on 74 crystals, 83 quadrupole couplings of various elements lay typically 10% from the measured ones, and within 25% four times in five, though small ones can be far off."}, "notes": ["The gradients are for atoms at rest. Vzz is the tensor's principal value of largest size. A coupling is the size of eQVzz/h, for the isotope's tabulated quadrupole moment Q (Stone, IAEA, INDC(NDS)-0833, 2021). A site's number counts its element's sites in the structure's order."], "caution": "Some of these results are doubtful; see the notes after them.", "structure": {"cell": {"a": 5.661, "b": 16.987, "c": 8.05}, "sites": [["Sr", "2a", 0, 0, 0], ["Ca", "2d", 0, 0, 0.5], ["Ca", "4i", 0, 0.3328, 0], ["Ca", "4j", 0, 0.3355, 0.5], ["Mg", "4l", 0, 0.5, 0.2579], ["Mg", "8n", 0, 0.1705, 0.2579]], "relaxed_in": "r²SCAN", "starting_structure": "a calculated one from the Alexandria database"}, "values": {"sites": {"Sr": {"Vzz_1e21_V_per_m2": null}, "Ca1": {"Vzz_1e21_V_per_m2": null}, "Ca2": {"Vzz_1e21_V_per_m2": null}, "Ca3": {"Vzz_1e21_V_per_m2": null}, "Mg1": {"Vzz_1e21_V_per_m2": 0.16, "asymmetry": 0.38, "Vzz_axis": "along a", "isotope": "25Mg", "quadrupole_coupling_size_MHz": 0.781, "highest_NQR_line_MHz": 0.228}, "Mg2": {"Vzz_1e21_V_per_m2": 0.1, "asymmetry": 0.08, "Vzz_axis": "along its bonds to Ca and Sr", "isotope": "25Mg", "quadrupole_coupling_size_MHz": 0.483, "highest_NQR_line_MHz": 0.145}}}, "ground_state": {"method": "r²SCAN", "program": "dft", "energy_above_hull_meV_per_atom": 31, "magnetic_order": "none"}, "notes_on_the_results": {"notes": ["In 10²¹ V/m², Vzz comes out as −0.4 (asymmetry 0.07) at Sr, +0.17 (asymmetry 0.08) at Ca1, −0.18 (asymmetry 0.10) at Ca2 and +0.17 (asymmetry 0.28) at Ca3. That isn't given as a value, since it changes much with the k-points.", "At Mg1, a coarser mesh of k-points changes the gradient by 12%.", "At Mg2, a coarser mesh of k-points changes the gradient by 38%."]}, "run_times": {"this_property": ["r²SCAN single point with electric field gradients (12 atoms, 480 k-points): 14 s on 16 vCPUs (AMD EPYC).", "r²SCAN single point with electric field gradients (12 atoms, 216 k-points): 18 s on 4 vCPUs (AMD EPYC).", "Together these used 4.9 vCPU-minutes."]}}